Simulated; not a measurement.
{"formula": "YPt2In", "space_group": "P6_3/mmc", "property": "surface energy and work function", "of": {"face": "(0 0 0 1)", "terminations": ["half a plane of Pt, with In at 0.82 Å beneath it as cut", "half a plane of Pt, with Y at 1.43 Å beneath it as cut"]}, "method": {"name": "r²SCAN on a slab", "program": "dft", "known_error": "In our r²SCAN tests, work functions were 0.2 eV too low on average and up to 0.7 (37 faces of 16 crystals), and five elements' mean surface energies within 21% of measurement; compounds' are untested."}, "notes": ["The surface stress is rough: in our test on one face of a metal, it went from 0.8 to 1.9 N/m with the mesh and the thickness.", "The cut leaves half of one plane on each side, and a face that ends in a whole plane can have very different values.", "The slab's two sides differ, so its energy and stress are their means, and any pair of numbers is in the order of the terminations.", "The slab is bare and stoichiometric. A learned potential (PET-OMat) chose its cut and starting positions, from which r²SCAN relaxed it, with its middle held. A reconstruction may have been missed, and no other thickness was tried.", "The values leave out spin–orbit coupling."], "structure": {"cell": {"a": 4.548, "c": 9.015}, "sites": [["Y", "2c", "1/3", "2/3", 0.25], ["Pt", "4f", "1/3", "2/3", 0.591], ["In", "2a", 0, 0, 0]], "relaxed_in": "r²SCAN", "starting_structure": "a calculated one from the Materials Project", "slab": {"atoms": 32, "thickness_A": 18.0, "surface_cell": {"a": 4.55, "b": 7.88, "gamma": 90.0}}}, "values": {"mean_surface_energy_J_per_m2": 1.32, "work_function_eV": [4.32, 3.62], "mean_tensile_surface_stress_averaged_over_directions_N_per_m": 1.4, "outer_atoms_move_out_from_slab_middle_A": [{"Pt": -0.43}, {"Pt": -0.24}]}, "ground_state": {"method": "r²SCAN", "program": "dft", "energy_above_hull_meV_per_atom": 0, "magnetic_order": "none"}, "notes_on_the_results": {"notes": ["The cut breaks 16.8 Y–In (3.46 Å), 16.8 Y–Pt (2.99 to 3.07 Å), 11.2 Pt–Pt (2.87 to 3.10 Å) and 8.4 Pt–In (2.75 Å) bonds per nm², for the two new faces together.", "Another cut of this face gives 1.38 J/m², as the mean of its two sides.", "Another cut of this face gives 1.44 J/m²."]}, "run_times": {"this_property": ["The learned potential PET-OMat, first guess at the structure, which DFT may not use (8 atoms): 9 s on 4 vCPUs (AMD EPYC).", "The learned potential PET-OMat, screening and relaxations of candidate slabs, 3 runs (at most 112 atoms): from 29 s (1 face) to 3.5 min (13 faces) on 16 vCPUs (AMD EPYC), summing to 5.0 min.", "r²SCAN relaxation in a fixed cell, 6 runs (cell with vacuum): from 19 s (16 atoms, 64 k-points, 5 steps) to 1.8 min (32 atoms, 32 k-points, 5 steps) on 16 vCPUs (AMD EPYC), summing to 6.2 min.", "r²SCAN single point, 8 runs: from 19 s (16 atoms, 144 k-points, cell with vacuum) to 1.7 min (48 atoms, 36 k-points, cell with vacuum) on 16 vCPUs (AMD EPYC), summing to 7.1 min.", "r²SCAN single point, 3 runs (8 atoms): from 20 s (1,152 k-points) to 89 s (1,320 k-points) on 4 vCPUs (AMD EPYC), summing to 2.7 min.", "Together these used 5.1 vCPU-hours.", "These runs were for 6 cuts of its faces together."]}}